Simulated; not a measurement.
{"series": "added O (1/12 for each (1×1) cell), on bare bcc (110) faces of the class: metal", "what_changes": "the material, and with it the slab's cell and thickness", "about": "These values are gathered from the members' own records, and the series may have further members that aren't given here. A pair of members is compared in the methods that have both. The methods disagree on it if two put it in opposite orders, each by more than any stated margin, and it's otherwise too close to tell if one is within that margin. Signs are counted likewise. A percentage is null where the mean size is within the margin. Agreement between methods doesn't show that they're right.", "quantities": [{"quantity": "the mean energy of 1/2 O₂(g) → O(surface), in eV", "methods_and_checks": ["r²SCAN+rVV10, on the lowest structures that a search on learned potentials and DFT's relaxations found. A mean or a change counts from the starting surface. RPBE and rev-vdW-DF2 are single points on the r²SCAN+rVV10 structures and lattice, and of those only rev-vdW-DF2 has dispersion. The cell keeps the untreated lattice, so a modified layer can be strained. Energies have no zero-point, thermal or spin–orbit terms, and none is a barrier. Against measurements, r²SCAN+rVV10 overbound atoms on metals by a mean 12% of their bonds (28% for halogens), where RPBE erred by 5%, and its shifts of levels were off by 38%. Both missed our marks."], "members": [{"member": "bare Nb(110), at 1.1 per nm²", "note": "The added atoms lie on the surface, and break none of its back bonds.", "r²SCAN+rVV10": -5.16, "RPBE": -4.42, "rev-vdW-DF2": -4.87}, {"member": "bare Ta(110), at 1.1 per nm²", "note": "The added atoms lie on the surface, and break none of its back bonds.", "r²SCAN+rVV10": -5.35, "RPBE": -4.56, "rev-vdW-DF2": -5.03}, {"member": "bare W(110), at 1.2 per nm²", "note": "The added atoms lie on the surface, and break none of its back bonds.", "r²SCAN+rVV10": -4.49, "RPBE": -3.81, "rev-vdW-DF2": -4.31}], "agreement": {"margin": 0.03, "all methods": {"on_each_member's_sign": {"agree": 3, "disagree": 0}, "on_each_pair's_order": {"agree": 3, "disagree": 0}}, "RPBE against r²SCAN+rVV10": {"on_each_member's_sign": {"agree": 3, "disagree": 0}, "on_each_pair's_order": {"agree": 3, "disagree": 0}, "mean_difference": 0.737, "mean_absolute_difference_as_percent_of_the_mean_size": 14.7, "mean_absolute_difference_in_changes_between_members_as_percent_of_their_mean_size": 12.8}, "rev-vdW-DF2 against r²SCAN+rVV10": {"on_each_member's_sign": {"agree": 3, "disagree": 0}, "on_each_pair's_order": {"agree": 3, "disagree": 0}, "mean_difference": 0.263, "mean_absolute_difference_as_percent_of_the_mean_size": 5.3, "mean_absolute_difference_in_changes_between_members_as_percent_of_their_mean_size": 16.3}}}, {"quantity": "the change of the work function, in eV", "methods_and_checks": ["r²SCAN+rVV10, on the lowest structures that a search on learned potentials and DFT's relaxations found. A mean or a change counts from the starting surface. RPBE and rev-vdW-DF2 are single points on the r²SCAN+rVV10 structures and lattice, and of those only rev-vdW-DF2 has dispersion. The cell keeps the untreated lattice, so a modified layer can be strained. Energies have no zero-point, thermal or spin–orbit terms, and none is a barrier. Against measurements, r²SCAN+rVV10 overbound atoms on metals by a mean 12% of their bonds (28% for halogens), where RPBE erred by 5%, and its shifts of levels were off by 38%. Both missed our marks."], "members": [{"member": "bare Nb(110), at 1.1 per nm²", "r²SCAN+rVV10": -0.09, "RPBE": -0.08, "rev-vdW-DF2": -0.05}, {"member": "bare Ta(110), at 1.1 per nm²", "r²SCAN+rVV10": -0.15, "RPBE": -0.13, "rev-vdW-DF2": -0.1}, {"member": "bare W(110), at 1.2 per nm²", "r²SCAN+rVV10": 0.0, "RPBE": 0.01, "rev-vdW-DF2": 0.02}], "agreement": {"margin": 0.03, "all methods": {"on_each_member's_sign": {"agree": 2, "disagree": 0, "too_close_to_tell": 1}, "on_each_pair's_order": {"agree": 3, "disagree": 0}}, "RPBE against r²SCAN+rVV10": {"on_each_member's_sign": {"agree": 2, "disagree": 0, "too_close_to_tell": 1}, "on_each_pair's_order": {"agree": 3, "disagree": 0}, "mean_difference": 0.0133, "mean_absolute_difference_as_percent_of_the_mean_size": 16.7, "mean_absolute_difference_in_changes_between_members_as_percent_of_their_mean_size": 6.7}, "rev-vdW-DF2 against r²SCAN+rVV10": {"on_each_member's_sign": {"agree": 2, "disagree": 0, "too_close_to_tell": 1}, "on_each_pair's_order": {"agree": 3, "disagree": 0}, "mean_difference": 0.0367, "mean_absolute_difference_as_percent_of_the_mean_size": 45.8, "mean_absolute_difference_in_changes_between_members_as_percent_of_their_mean_size": 20.0}}}]}